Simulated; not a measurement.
{"formula": "Ba3B2S6", "space_group": "C2/c", "property": "band gap under pressure", "method": {"name": "r²SCAN+rVV10, from cells of slightly less and more volume with the shape and atoms relaxed, at 0 K", "program": "dft", "known_error": "In our tests of r²SCAN on nine mostly stiff crystals without moments, the gap's dE/d ln V was on average 1.0 eV from the measured one and its dE/dP 7 meV per GPa, though a soft crystal's error per GPa can be many times that."}, "notes": ["The remaining notes are on the crystal's structure and ground state.", "The gap in r²SCAN+rVV10 is typically 20 to 30% too narrow, by our tests."], "caution": "Some of these results are doubtful; see the notes after them.", "structure": {"cell": {"a": 10.738, "b": 6.823, "c": 16.043, "beta": 100.79}, "sites": [["Ba", "4e", 0, 0.0179, 0.25], ["Ba", "8f", 0.1631, 0.4867, 0.5872], ["B", "8f", 0.1382, 0.3989, 0.8652], ["S", "8f", 0.0774, 0.2087, 0.9286], ["S", "8f", 0.1117, 0.3451, 0.3909], ["S", "8f", 0.2192, 0.316, 0.7818]], "relaxed_in": "r²SCAN+rVV10", "starting_structure": "a guess, made by putting other elements into another crystal's structure, and relaxing or resizing it with learned potentials"}, "values": {"gap_slope_with_pressure_meV_per_GPa": -26.7, "gap_slope_with_log_volume_eV": 0.98, "least_direct_gap_slope_with_log_volume_eV": 0.96, "hydrostatic_bulk_modulus_GPa": 36.6}, "ground_state": {"method": "r²SCAN+rVV10", "program": "dft", "energy_above_hull_meV_per_atom": 11, "band_gap_eV": 2.42, "magnetic_order": "none"}, "notes_on_the_results": {"notes": ["With 2% less and more volume (steps of 0.02 in ln V), and the shape and atoms relaxed, the pressure changes by +0.76 and −0.70 GPa, which is a bulk modulus of 36.6 GPa. Each 1% of volume changes a by 0.33%, b by 0.30% and c by 0.37%, and the angles too.", "The r²SCAN+rVV10 gap changes by −20 meV when squeezed and by +19 meV when stretched, so dE/d ln V is 0.98 eV and dE/dP is −26.7 meV per GPa.", "The least direct gap changes by −20 meV when squeezed and by +19 meV when stretched, so its dE/d ln V is 0.96 eV and its dE/dP is −26.2 meV per GPa.", "A slope of under 1 eV in the volume is within the method's error, so even its sign is unsure."]}, "run_times": {"this_property": ["r²SCAN+rVV10 relaxation in a fixed cell, 9 runs (22 atoms, 72 k-points): from 17 s (2 steps) to 35 s (4 steps) on 16 vCPUs (AMD EPYC), summing to 3.9 min.", "r²SCAN+rVV10 single point with band energies, 3 runs (22 atoms, 24 k-points, bands at 38 k-points): 13 to 16 s each on 16 vCPUs (AMD EPYC), summing to 44 s.", "Together these used 74 vCPU-minutes."]}}